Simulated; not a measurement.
{"formula": "Ba5V3O12F", "space_group": "P6_3/m", "property": "point defect", "of": {"defect": "interstitial H"}, "method": {"name": "r²SCAN supercell at one k-point, searched from several starting structures in PBEsol, relaxed in VASP, given its energies by single points in our DFT code, corrected for its size, and set against HSE06's band edges", "program": "VASP 6.6.1 for the supercells' structures, with our DFT code for their energies, our DFT code for the band edges and the permittivity, and pydefect 0.10.1 for the correction", "known_error": "Hydrogen's levels were 0.07 eV from measured ones on average in eight semiconductors, though in wide gaps it came out deep where a shallow state is also seen; formation energies were 0.5 eV off for Schottky and Frenkel pairs, nearly all in halides, and a like calculation of neutral oxygen vacancies was 0.8 eV off. All those tests but the oxygen vacancies' had VASP's energies for the supercells, and not our DFT code's. The cells weren't relaxed again in our DFT code, which would usually change the energies only slightly."}, "notes": ["Charges from +1 to −1 were calculated, in a supercell of 84 atoms whose images lie 10.4 Å apart. There, at one mean-value k-point, away from Γ, VASP relaxed eleven defect structures with PBEsol, and then, with r²SCAN, the best at each charge that the defect held. A relaxation stops, often at its first step in the second functional, once it is predicted to gain under 4 meV more in the first or 8 meV in the second, and that gain is counted. One that runs out of steps may have up to 50 meV left. The size correction (after Kumagai and Oba) uses a static permittivity of 10.0 to 10.6 by axis.", "Only its likeliest places were calculated, so a lower one may have been missed. Only the nearest neighbours are listed, so longer bonds may be left out. In such a compound of V, HSE06's gap may be too wide as well as too narrow, and the levels' depths err with it. The edges' error also passes into the formation energies of charged states, and of those with a shallow or localised carrier.", "The remaining notes are on the crystal's structure and ground state.", "In our tests on thirteen oxides of pentavalent V, the gap in r²SCAN was from 13% narrower than the measured one to 30% wider, and more often wider."], "values": {"host_band_gap_eV": 5.68, "stable_charges": [1, -1], "transition_levels": [{"charges": "+1/-1", "above_valence_band_eV": 3.77, "below_conduction_band_eV": 1.91}], "formation_energy_with_fermi_level_at_valence_band_top_eV": {"+1": -1.92, "-1": 5.62}, "formation_energy_with_fermi_level_in_mid_gap_eV": 0.92, "growth_for_these_energies": {"favours_the_defect": "most", "chemical_potentials_from_elements_at_0_K_eV": {"H": -0.71}, "in_equilibrium_with": ["H₂ gas at 1000 K and 1 bar"]}}, "structure": {"cell": {"a": 10.448, "c": 7.871}, "sites": [["Ba", "4f", "1/3", "2/3", 0.0006], ["Ba", "6h", 0.0151, 0.2552, 0.25], ["V", "6h", 0.4015, 0.3677, 0.25], ["O", "6h", 0.1549, 0.6739, 0.25], ["O", "6h", 0.5339, 0.1249, 0.25], ["O", "12i", 0.0918, 0.3466, 0.5765], ["F", "2a", 0, 0, 0.25]], "relaxed_in": "r²SCAN", "starting_structure": "a calculated one from the Materials Cloud three-dimensional crystals database, as copied in the data set Massive Atomic Diversity"}, "ground_state": {"method": "r²SCAN", "program": "our DFT code", "energy_above_hull_meV_per_atom": 0, "magnetic_order": "none"}, "notes_on_the_results": {"notes": ["Aligned by the mean electrostatic potential, HSE06's valence-band top lies 0.71 eV below r²SCAN's, and its conduction-band bottom 0.56 eV above r²SCAN's, whose gap is 4.41 eV with the supercell's settings. Unless it is said below, a deep level stays put while those edges move, so its depth changes by that edge's shift.", "The formation energies and levels are from single points in our DFT code with r²SCAN, at the same k-point, on the structures that VASP relaxed: the perfect cell's and the defect's at charges of +1, 0 and −1. The elements' energies are our DFT code's too, as the chemical potentials are. The structures, the spins and the orbitals that decide which states count are VASP's. So are r²SCAN's own gap and band edges above.", "The level (+1/−1) takes more than one electron at once (negative U), and there the charge 0 lies 1.19 eV higher.", "At a charge of +1, it has 2 F at 1.13 to 1.16 Å, and 2 F atoms have moved 0.8 Å towards it. At a charge of −1, it has 2 F at 2.95 Å, 6 Ba at 3.06 to 3.14 Å and 6 O at 3.31 to 3.36 Å, and 2 F atoms have moved 1.0 Å away from it.", "With the Fermi level at the valence-band top, the formation energy is 3.04 eV at a charge of 0. By these runs that charge is never stable.", "H₂ is taken as no richer than at 1000 K and 1 bar, and all else is at 0 K. Steam and hydrogen's other gaseous compounds are counted only as solids at 0 K, so in a crystal that hydrogen reduces easily the true formation energy is higher. With the Fermi level less than 1.92 eV above the valence-band top, or less than 0.06 eV below the conduction-band bottom, its energy is below zero, so it would form until it had pushed the Fermi level back."]}, "run_times": {"this_property": ["Our DFT code, r²SCAN single point (42 atoms, 3×3×3 k-mesh): 34 s on 4 vCPUs (Intel Xeon).", "Our DFT code, HSE06 single point with band energies (42 atoms, 12 k-points, bands at 2 k-points): 5.6 min on 16 vCPUs (Intel Xeon).", "Our DFT code, r²SCAN single point with band energies (42 atoms, 36 k-points, bands at 4 k-points): 8 s on 16 vCPUs (AMD EPYC).", "Our DFT code, r²SCAN DFPT Γ-point phonons, permittivity and Born charges with their ground state (42 atoms, 3×3×3 k-mesh, further k-points of its own for the field's response): 3.0 min on 16 vCPUs (AMD EPYC).", "pydefect, finite-size charge corrections, 11 runs: 2 to 3 s each on 4 vCPUs, summing to 24 s.", "Our DFT code, r²SCAN single point, 4 runs (1 k-point): from 36 s (85 atoms, charged cell) to 1.7 min (85 atoms, spin-polarised) on 4 vCPUs (Intel Xeon), summing to 5.1 min.", "Its runs, timed or not, include those on the perfect crystal, and any on an element, but not those behind its hull of competing phases."]}}